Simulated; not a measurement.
{"formula": "Rb6MnCl8", "space_group": "Fm-3m", "property": "refractive index and optical absorption", "method": {"name": "r²SCAN+U+rVV10 by independent particles, moved to HSE06's gap, without excitons, local fields, phonons or spin–orbit coupling", "program": "dft", "known_error": "We have no test on magnets, and in our tests on 54 other crystals with direct gaps over 1.2 eV, it missed the refractive index measured below the gap by 3% on average."}, "notes": ["In a magnet one shift for all transitions is crude, and those within an ion's own shell, which colour many such crystals, are missing.", "The onsets share the error of HSE06's gap. We have no test on such salts of divalent manganese, and in our tests on ten ionic halides without moments, to which it gave 4 to 6 eV, HSE06 was 1.1 to 2.6 eV narrower than the measured band gap.", "The remaining notes are on the crystal's structure and ground state.", "In our tests on five chlorides and bromides, the gap in r²SCAN with a U was up to 1.5 eV too narrow.", "r²SCAN+U+rVV10 can choose the wrong magnetic order, or give one to a crystal that really has none."], "caution": "The crystal's structure or ground state is in some doubt; see the notes after the results.", "values": {"refractive_index_at_long_wavelengths": 1.54, "electronic_permittivity": 2.39, "refractive_index_at_589_nm": 1.56, "abbe_number": 47, "onset_of_direct_absorption_at_1_per_μm_eV": 5.85, "onset_above_band_gap_eV": 0.96, "onset_of_direct_absorption_at_10_per_μm_eV": 6.79, "direct_absorption_at_589_nm_per_μm": 0, "efficiency_of_an_ideal_solar_cell_0.5_μm_thick_by_direct_absorption_percent": 0.0}, "structure": {"cell": {"a": 12.853}, "sites": [["Rb", "24d", 0, 0.25, 0.25], ["Mn", "4a", 0, 0, 0], ["Cl", "8c", 0.25, 0.25, 0.25], ["Cl", "24e", 0.2021, 0, 0]], "relaxed_in": "r²SCAN+U+rVV10 (U = 1.7 eV on Mn)", "starting_structure": "a guess, made by putting other elements into another crystal's structure, and relaxing or resizing it with learned potentials"}, "ground_state": {"method": "r²SCAN+U+rVV10", "program": "dft", "energy_above_hull_meV_per_atom": 36, "magnetic_order": "ferromagnetic", "kind_of_order_is_decided_in_this_method": false}, "notes_on_the_results": {"notes": ["Every transition is moved up by 0.81 eV, which makes the least direct gap 4.91 eV, as in HSE06. The band gap in HSE06 is 4.89 eV, and without phonons nothing is absorbed between the two.", "The transition across r²SCAN+U+rVV10's least direct gap, at Γ, is forbidden or nearly so: its Kane energy 2|p|²/m is under 0.01 eV. The first transition at that point whose mean Kane energy is 1 eV or more lies 1.03 eV higher.", "Direct absorption that is under 1 per μm, but can still matter in a thick piece, begins at the least direct gap of 4.91 eV.", "Up to 12 eV, the mean ε₂, smoothed by 0.1 eV, has peaks of 1.2 at 7.1 eV, 1.1 at 7.6 eV, 3.4 at 9.5 eV and 3.4 at 11.4 eV.", "The remaining notes are on the crystal's structure and ground state.", "The magnetic order is undecided, since the lowest states are too close to rank with confidence. The spins lie 9.1 Å or more apart and hardly couple, so they would be paramagnetic at all but the lowest temperatures.", "The gap depends on the order: in r²SCAN+U+rVV10 and on the same k-points, another state, with opposed spins and no net moment, has a gap that is 0.10 eV wider."]}, "run_times": {"this_property": ["HSE06 single point with band energies (15 atoms, 2×2×2 k-mesh, bands at 1 k-point, spin-polarised): 27 s on 16 vCPUs (Intel Xeon).", "r²SCAN+U+rVV10 single point with independent-particle optics (15 atoms, 4×4×4 k-mesh, 161 bands, k·p interpolation between the k-points, spin-polarised): 1.9 min on 4 vCPUs (Intel Xeon).", "r²SCAN+U+rVV10 single point with independent-particle optics (15 atoms, 4×4×4 k-mesh, 1 k-point for the optics, 48 empty bands, spin-polarised): 2.1 min on 4 vCPUs (Intel Xeon).", "Together these used 24 vCPU-minutes."]}}